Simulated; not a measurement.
{"formula": "KFeSiO4", "space_group": "P6_3", "property": "orbital make-up of the electronic states", "method": {"name": "r²SCAN+U (U = 2.5 eV on Fe), with Löwdin's projections of the states", "program": "our DFT code", "known_error": "In our tests on eleven compounds of Cr to Ni, VASP's U, which acts on other orbitals than our DFT code's, gave the d states 1 to 9 points more of the valence edge, in one made the lowest empty state another band's, and moved the d states' centre up by up to 0.4 eV and the anion's p down by up to 0.6 in the five where those were compared, while another choice of orbitals often changes a share by 10 to 60% of itself."}, "notes": ["Our DFT code projects the states on free atoms' orbitals, made orthogonal by Löwdin's method, and our own script averages over energy, so counts and shares are approximate.", "A shell's centre is the mean energy of the middle 80% of its filled states, over all its element's atoms, and its marks are the means around their 10% and 90% points. Its count includes its share of the bonds, so a formally empty shell has one too.", "What a shell has below the lowest energy that is counted, as in the 2s bands of N, O and F, is left out, so its count can be short.", "Energies are from the valence-band top, and states are counted down to −12 eV, or −17 for K 3p. A shell may have gaps between its marks, so its centre is a mean and needn't be a level. Weight in a distant band can pull a mark far out, and the centre too.", "The U lowers the filled states of the shell that it acts on and raises the empty ones, so these figures depend on its size.", "The shares of the highest filled and the lowest empty state are means over any states that are degenerate with them. Those within 0.3 eV can differ, since a flatter band nearby can outweigh that state.", "The rest of the states lies in shells that aren't named, such as most elements' outer s, or in no orbital, as between the atoms. Most metals' empty p shells aren't projected on, so their neighbours' counts and shares take in part of that weight.", "The remaining notes are on the crystal's structure and ground state.", "In our tests on oxides, the gap in r²SCAN with a U missed measured ones by 0.5 eV on average, and was about as often too wide as too narrow.", "r²SCAN+U can choose the wrong magnetic order, or give one to a crystal that really has none."], "structure": {"cell": {"a": 5.246, "c": 9.024}, "sites": [["K", "2a", 0, 0, 0], ["Fe", "2b", "1/3", "2/3", 0.1952], ["Si", "2b", "1/3", "2/3", 0.81], ["O", "2b", "1/3", "2/3", 0.9897], ["O", "6c", 0.0302, 0.6488, 0.7532]], "relaxed_in": "r²SCAN+U (U = 2.5 eV on Fe)", "starting_structure": "a calculated one from the Open Quantum Materials Database"}, "values": {"filled_shells": {"K 3p": {"electrons_per_atom": 6.0, "centre_eV": -11.48, "lower_mark_eV": -11.5, "upper_mark_eV": -11.4}, "Fe 3d": {"electrons_per_atom": 5.7, "centre_eV": -4.89, "lower_mark_eV": -6.8, "upper_mark_eV": -1.1}, "Si 3p": {"electrons_per_atom": 0.9, "centre_eV": -3.73, "lower_mark_eV": -5.9, "upper_mark_eV": -1.7}, "O 2p": {"electrons_per_atom": 5.2, "centre_eV": -2.3, "lower_mark_eV": -5.6, "upper_mark_eV": -0.4}}, "shares_within_0.3_eV_of_the_valence_band_top_percent": {"O 2p": 90, "Fe 3d": 8, "the rest": 2}, "shares_within_0.3_eV_of_the_conduction_band_bottom_percent": {"Fe 3d": 86, "O 2p": 11, "Si 3p": 1, "the rest": 2}, "shares_of_the_highest_filled_state_percent": {"O 2p": 86, "Fe 3d": 12, "the rest": 2}, "shares_of_the_lowest_empty_state_percent": {"Fe 3d": 88, "O 2p": 8, "Si 3p": 2, "the rest": 2}}, "ground_state": {"method": "r²SCAN+U", "program": "our DFT code", "energy_above_hull_meV_per_atom": 0, "magnetic_order": "antiferromagnetic"}, "notes_on_the_results": {"notes": ["The highest energy at which K 3p holds most of the states is −11.36 eV, and the next band begins 4.10 eV above that."]}, "run_times": {"this_property": ["Our DFT code, r²SCAN+U single point with density of states (14 atoms, 108 k-points, 864-point k-mesh for the density of states, spin-polarised): 63 s on 16 vCPUs (Intel Xeon)."]}}